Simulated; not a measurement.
{"film": "amorphous Si₃N₄", "guest": "Pd", "charge": "0", "method": "Plane-wave PAW DFT in our DFT code, at Γ, in fixed periodic cells with one added atom of the guest. Many starts were proposed by a learned potential, and r²SCAN found every structure here, with a cutoff of 330 eV, coarse grids and a held total spin. Energies are single points at those structures, with a free spin and the program's search for lower electronic states, in r²SCAN, r²SCAN+rVV10 and PBEsol at 570 eV, and in HSE06 and DD-PBE0 at 510 eV. (The cutoffs are smooth, and the program's warnings quote their upper ends, 10% higher.) Another method may prefer another site, spin or path than r²SCAN's. DD-PBE0 is PBE0 with 1/ε∞ of exact exchange, here 0.24. A full shell with a wide gap was tested for a magnetic state only in r²SCAN. There is no spin–orbit coupling, and no thermal or zero-point term. A cell's highest filled and lowest empty Kohn–Sham levels are given where they lie at the guest, shifted for its images, which can put them outside the gap.", "cells": "The film is modelled by 6 periodic cells, with no surface, which were chosen from 32 for a low energy, a wide gap and few dangling bonds. First learned NEP potentials quenched them from the melt at a median rate of about 20 K/ps and a chosen density, with springs against gas molecules, and the learned PET-MAD-S 1.6 annealed those. r²SCAN, in an earlier build of our DFT code, then aged each by keeping whichever of over 100 local disturbances lowered it, and r²SCAN+rVV10 relaxed it to zero stress. This record uses 4 of them.", "check_against_measurements": "This film and charge haven't been checked. In the method's main check, which it missed, singly charged ions' barriers in SiO₂ and As₂Se₃ were about a quarter too low. Six looser comparisons were from 56% too low to 31% too high, and four disputed or doubtful measurements were missed by factors of 2 to 9.", "known_errors": "Cells' barriers scatter by a median 21% of their mean. A missed chain leaves a barrier too high, and a missed site too low. Searched twice as hard from another seed, 11 barriers under 2.8 eV moved by a mean of 7% (37% at worst). Higher ones are usually too high: 11 moved by a mean of 12% (39% at worst), mostly downwards. The RPA, at r²SCAN's structures, differed from 113 full shells' barriers by a mean of 4%, and VASP's r²SCAN from 14 barriers by 1%. In cells four times as large, 9 barriers at charge +1 moved by a mean of 1.4%, and 3 other saddles weren't found again. Real films have rarer and deeper traps, and other defects, than a few small cells do.", "film_alone": {"atoms_in_a_cell": {"N": 64, "Si": 48}, "density_g_per_cm3": 3.08, "r²SCAN_permittivity_at_Γ_as_a_median_of_three_cells": {"static": 8.44, "optical": 4.11}, "gap_at_Γ_eV": {"r²SCAN": 3.44, "r²SCAN+rVV10": 3.4, "PBEsol": 2.91, "HSE06": 4.31, "DD-PBE0": 4.98}, "flaws_summed_over_these_cells": {"N with 4 bonds": 14, "N with 2 bonds": 8, "Si with 5 bonds": 6}}, "definitions": "A cell's barrier is the highest top on the lowest chain of hops found that takes the guest from its lowest site to a site at least 10 Å away, and counts from the lowest site. The search, in r²SCAN, pulled the guest from the low sites in many directions, ran elastic bands between some of them, converged the saddles that mattered, and relaxed to both sides of each. The other methods were run only at the first site and r²SCAN's one or two highest tops, so they can miss their own highest. It's that atom's own barrier, with no field and no other defect. The charge is the whole cell's, and the barrier has no correction for its images. The film's strain energy is that of its atoms as they stand, with the guest taken away, over the untouched film. Its lasting change compares the last site with the first, each emptied and relaxed. Two of the film's atoms count as bonded up to 0.33 Å over their covalent radii's sum, unless both are Si, Ge, B or P and they share two or more N, O or C neighbours. A bond is listed as broken or made only if their distance also changes by over 0.5 Å, and a metal's contacts with metals, Si or Ge aren't listed.", "this_charge's_mean_energy_over_the_stablest_at_mid-gap_eV": {"r²SCAN": 0.0, "HSE06": 0.0}, "methods_spread_percent_of_r²SCAN's": 12, "methods_agree_on_the_cells'_order": true, "by_cell": {"cell 1": {"search": "97 pulls and 14 bands met 37 sites and 7 converged saddles, in 3,615 force calls, until nothing was left to try.", "r²SCAN": {"lowest_site": {"film's_bonds_changed": {"broken": {"Si–N": 1}}, "neighbours_Å": "Si 2.25, N 2.53, Si 2.91", "guest's_Bader_charge_e": -0.08, "cell's_moment_μB": 0, "lowest_empty_level": {"over_the_film's_valence_edge_eV": 1.78, "share_on_the_guest": 0.43}, "film's_strain_energy_eV": 1.66, "atoms_within_3.6_Å_of_the_guest_xyz": "Si -1.96 1.10 -0.10; N 0.64 2.12 1.23; N 2.33 -1.35 0.32; N 1.75 1.67 -1.26; N -0.06 -2.42 1.36; N 1.00 -0.27 2.61; N -1.34 2.11 -1.32; Si 1.45 -1.73 1.83; N -1.49 -2.22 -1.20; Si -0.35 -3.15 -0.19; Si 1.72 1.28 2.38; N -3.19 -0.08 -0.63; Si 1.42 2.96 -0.12; N -0.24 0.67 -3.22; Si -0.87 2.46 2.13; Si -2.90 -1.80 -0.24; N -2.28 2.28 1.17; Si 1.36 1.23 -2.91; N -2.75 -1.64 1.47"}, "highest_top": {"distance_from_the_lowest_site_Å": 3.4, "film's_bonds_changed_since_then": {"made": {"Si–N": 1}}, "neighbours_Å": "N 2.17, N 2.18, N 2.28, Si 2.33, Si 2.41, N 2.50", "guest's_Bader_charge_e": -0.13, "cell's_moment_μB": 0, "highest_filled_level": {"over_the_film's_valence_edge_eV": 1.13, "share_on_the_guest": 0.53}, "lowest_empty_level": {"over_the_film's_valence_edge_eV": 3.1, "share_on_the_guest": 0.17}, "film's_strain_energy_eV": 1.21, "atoms_within_3.6_Å_of_the_guest_xyz": "N -2.09 -0.11 -0.56; N 1.54 0.71 1.37; N 0.56 2.04 -0.87; Si 0.34 0.79 -2.16; Si -1.64 -1.76 0.03; N -0.10 -2.44 -0.54; Si 1.94 1.95 0.15; N -0.54 -0.80 -2.68; N -1.63 -1.82 1.74; Si -1.14 2.66 -0.80; Si -1.95 0.08 -2.31; N 1.41 -2.13 1.71; Si 2.44 -0.77 1.73; Si 0.72 1.04 2.89; Si -0.05 -1.97 2.59; N -1.28 1.70 -2.47; Si -3.19 0.89 0.31; Si -0.20 -2.49 -2.27; Si 1.19 -3.16 0.37; N 0.37 -0.57 3.52"}, "hops": [{"top_eV": 1.93, "neighbours_at_the_top_Å": "N 2.17, N 2.18, N 2.28, Si 2.33, Si 2.41, N 2.50", "next_site_eV": 1.01, "neighbours_there_Å": "N 2.19, N 2.23, Si 2.38, N 2.58, N 2.63, Si 2.79", "guest_moves_Å": 5.2, "film's_largest_move_Å": 0.8, "lesser_sites_passed": 1}, {"top_eV": 1.34, "neighbours_at_the_top_Å": "N 2.17, N 2.28, N 2.44, Si 2.51, Si 2.60, N 2.64", "next_site_eV": 0.18, "neighbours_there_Å": "N 2.05, N 2.14, Si 2.28, N 2.67", "guest_moves_Å": 2.5, "film's_largest_move_Å": 0.8, "lesser_sites_passed": 1}, {"top_eV": 1.42, "neighbours_at_the_top_Å": "N 2.19, N 2.23, Si 2.40, Si 2.79", "next_site_eV": 1.09, "neighbours_there_Å": "N 2.06, N 2.09, Si 2.31, Si 2.47, N 2.64", "guest_moves_Å": 3.2, "film's_largest_move_Å": 0.4}], "film's_bonds_changed_at_the_end": {"made": {"Si–N": 1}}, "lasting_change_in_the_film_eV": 0.0}}, "cell 2": {"search": "20 paths that a learned potential proposed, 649 pulls (98 of them drawing together atoms of the film that had lost a bond) and 18 bands met 117 sites and 68 converged saddles, in 16,621 force calls, of which the last 3,695 gained little or nothing. It had gone on from a lower site that was found after it first ended.", "r²SCAN": {"lowest_site": {"film's_bonds_changed": {"broken": {"Si–N": 6}, "made": {"Si–N": 5}}, "neighbours_Å": "N 2.01, N 2.17, Si 2.29, N 2.38", "guest's_Bader_charge_e": -0.14, "cell's_moment_μB": 0, "highest_filled_level": {"over_the_film's_valence_edge_eV": 0.68, "share_on_the_guest": 0.46}, "lowest_empty_level": {"over_the_film's_valence_edge_eV": 2.94, "share_on_the_guest": 0.3}, "film's_strain_energy_eV": 1.58, "atoms_within_3.6_Å_of_the_guest_xyz": "N 0.80 1.80 -0.38; N -0.71 -2.05 0.01; Si 1.65 -0.41 1.54; N -1.83 0.05 1.52; Si -1.48 -1.77 -1.53; Si -1.94 -1.64 1.23; Si 2.04 1.29 -1.56; N 0.67 0.06 2.84; Si 0.85 -2.86 0.13; Si -0.25 2.52 -1.69; N 2.45 -0.28 -1.99; N -0.32 -1.44 -2.81; N 2.02 -2.10 1.28; Si 1.38 -1.51 -2.45; N -2.87 -0.77 -1.18; N -1.83 1.95 -1.74; Si 1.02 3.02 0.79; Si -1.07 -0.33 3.15; N 3.07 0.59 1.50; N 1.56 -2.82 -1.40; N -1.16 -2.01 2.69; N 1.03 2.00 -2.76"}, "highest_top": {"distance_from_the_lowest_site_Å": 3.3, "film's_bonds_changed_since_then": {"broken": {"Si–N": 1}, "made": {"Si–N": 2}}, "neighbours_Å": "N 2.19, Si 2.21, N 2.30, N 2.33, Si 2.41, N 2.57, Si 2.58, N 2.62, Si 2.85", "guest's_Bader_charge_e": -0.12, "cell's_moment_μB": 0, "highest_filled_level": {"over_the_film's_valence_edge_eV": 1.08, "share_on_the_guest": 0.54}, "film's_strain_energy_eV": 1.03, "atoms_within_3.6_Å_of_the_guest_xyz": "N 0.34 -1.79 -1.23; Si 0.20 -0.21 -2.19; N 1.40 -0.78 1.65; N -1.47 -0.08 1.80; Si -1.22 1.59 1.35; N 1.33 1.17 -1.87; Si 0.05 -0.18 2.58; N -0.54 2.57 0.00; Si -0.12 2.31 -1.67; N -1.02 1.09 -2.48; N 0.14 1.52 2.49; Si -1.17 -2.63 -0.67; Si 1.33 -2.48 1.27; N -2.66 -1.85 0.12; N -0.25 -3.09 1.02; Si -2.81 -1.09 1.73; Si 1.77 -2.69 -1.47; N -2.11 -1.72 -2.30"}, "hops": [{"top_eV": 0.66, "neighbours_at_the_top_Å": "N 2.01, N 2.19, Si 2.30, N 2.41, N 2.67", "next_site_eV": 0.26, "neighbours_there_Å": "N 2.00, N 2.19, Si 2.30, N 2.42, N 2.46", "guest_moves_Å": 0.1, "film's_largest_move_Å": 1.1}, {"top_eV": 1.8, "neighbours_at_the_top_Å": "N 2.08, N 2.13, N 2.39, Si 2.55, N 2.69", "next_site_eV": 1.21, "neighbours_there_Å": "N 2.21, N 2.24, N 2.29, Si 2.30, Si 2.38, N 2.40", "guest_moves_Å": 1.8, "film's_largest_move_Å": 1.0, "lesser_sites_passed": 1}, {"top_eV": 1.51, "neighbours_at_the_top_Å": "N 2.10, N 2.20, N 2.21, Si 2.29, Si 2.42, N 2.62", "next_site_eV": 0.59, "neighbours_there_Å": "N 2.09, N 2.23, N 2.23, Si 2.25, Si 2.52, N 2.65", "guest_moves_Å": 0.3, "film's_largest_move_Å": 0.9}, {"top_eV": 2.69, "neighbours_at_the_top_Å": "N 2.19, Si 2.21, N 2.30, N 2.33, Si 2.41, N 2.57, Si 2.58, N 2.62, Si 2.85", "next_site_eV": 1.38, "neighbours_there_Å": "N 1.90, N 1.98, Si 2.23", "guest_moves_Å": 5.3, "film's_largest_move_Å": 0.8, "lesser_sites_passed": 1}, {"top_eV": 1.68, "neighbours_at_the_top_Å": "N 1.95, N 2.10, Si 2.21, N 2.64", "next_site_eV": 1.21, "neighbours_there_Å": "N 2.08, N 2.24, Si 2.32, N 2.39, N 2.49", "guest_moves_Å": 1.4, "film's_largest_move_Å": 0.5}, {"top_eV": 2.19, "neighbours_at_the_top_Å": "N 2.26, N 2.27, Si 2.35, Si 2.36, Si 2.38, N 2.49, N 2.61", "next_site_eV": 1.29, "neighbours_there_Å": "N 2.10, N 2.16, N 2.44, Si 2.49", "guest_moves_Å": 4.1, "film's_largest_move_Å": 0.3, "lesser_sites_passed": 1}], "film's_bonds_changed_at_the_end": {"broken": {"Si–N": 1}, "made": {"Si–N": 2}}, "lasting_change_in_the_film_eV": -0.35}}, "cell 3": {"search": "4 paths that a learned potential proposed, 471 pulls and 26 bands met 86 sites and 23 converged saddles, in 12,243 force calls, of which the last 4,829 gained little or nothing.", "r²SCAN": {"lowest_site": {"film's_bonds_changed": "none", "neighbours_Å": "N 2.15, N 2.20, Si 2.33", "guest's_Bader_charge_e": -0.05, "cell's_moment_μB": 0, "highest_filled_level": {"over_the_film's_valence_edge_eV": 0.97, "share_on_the_guest": 0.6}, "film's_strain_energy_eV": 0.71, "atoms_within_3.6_Å_of_the_guest_xyz": "N -1.10 -0.09 -1.84; N 1.09 -0.99 1.64; Si 0.21 1.13 -2.02; Si -0.50 -1.69 -2.20; N 1.11 -1.89 -1.79; N -2.71 -0.92 0.23; Si -0.22 -1.22 2.61; N 1.61 1.93 -1.61; N -1.17 0.20 2.88; Si -2.09 -2.38 0.13; N 2.85 1.59 0.54; N -1.01 -2.73 1.71; Si 3.05 1.19 -1.10; N -1.39 -2.86 -1.38; Si -2.29 0.92 -2.50; N 0.93 0.28 -3.38; Si 1.83 2.81 1.24; Si 2.04 -0.87 -2.82"}, "highest_top": {"distance_from_the_lowest_site_Å": 9.5, "film's_bonds_changed_since_then": {"broken": {"Si–N": 2}, "made": {"Si–N": 3}}, "neighbours_Å": "Si 2.22, Si 2.27, N 2.37, Si 2.40, N 2.44, N 2.48, N 2.51, N 2.52, N 2.68", "guest's_Bader_charge_e": -0.18, "cell's_moment_μB": 0, "highest_filled_level": {"over_the_film's_valence_edge_eV": -0.1, "share_on_the_guest": 0.58}, "film's_strain_energy_eV": 0.95, "atoms_within_3.6_Å_of_the_guest_xyz": "Si 1.96 -0.90 0.54; Si -1.94 -0.04 -1.19; N -2.27 0.52 0.48; Si 1.09 1.55 1.48; N 2.27 0.81 0.42; N -0.84 0.88 -2.16; N 1.67 -1.56 -1.02; N -0.07 0.58 2.45; N -1.39 -1.70 -1.51; N -0.10 2.57 0.74; Si -1.72 0.79 2.07; N 1.34 -1.51 2.01; Si 0.34 -1.90 -2.11; Si 0.73 1.53 -2.63; Si 0.67 -0.72 3.36; N 1.14 2.92 -1.74"}, "hops": [{"top_eV": 2.37, "neighbours_at_the_top_Å": "N 2.01, Si 2.13, N 2.17, Si 2.34, N 2.60, N 2.61, N 2.65", "next_site_eV": 2.01, "neighbours_there_Å": "N 2.00, N 2.06, Si 2.15, N 2.33, Si 2.35, N 2.67", "guest_moves_Å": 4.5, "film's_largest_move_Å": 0.7, "lesser_sites_passed": 2}, {"top_eV": 2.95, "neighbours_at_the_top_Å": "N 2.09, N 2.10, Si 2.15, N 2.30", "next_site_eV": 1.11, "neighbours_there_Å": "N 2.19, N 2.35, Si 2.39, N 2.44, Si 2.64, Si 3.08", "guest_moves_Å": 3.4, "film's_largest_move_Å": 0.6}, {"top_eV": 2.14, "neighbours_at_the_top_Å": "N 2.18, N 2.32, Si 2.36, N 2.51, Si 2.65, Si 3.04", "next_site_eV": 1.4, "neighbours_there_Å": "N 2.17, N 2.31, Si 2.38, N 2.58, Si 2.65, Si 3.01", "guest_moves_Å": 0.2, "film's_largest_move_Å": 0.9}, {"top_eV": 3.23, "neighbours_at_the_top_Å": "Si 2.22, Si 2.27, N 2.37, Si 2.40, N 2.44, N 2.48, N 2.51, N 2.52, N 2.68", "next_site_eV": 2.61, "neighbours_there_Å": "N 2.07, N 2.23, Si 2.23, N 2.29, Si 2.36, Si 2.45", "guest_moves_Å": 2.7, "film's_largest_move_Å": 0.3}], "film's_bonds_changed_at_the_end": {"broken": {"Si–N": 2}, "made": {"Si–N": 3}}, "lasting_change_in_the_film_eV": 0.38}}, "cell 4": {"search": "18 paths that a learned potential proposed, 1331 pulls (205 of them drawing together atoms of the film that had lost a bond) and 20 bands met 249 sites and 90 converged saddles, in 34,809 force calls, of which the last 14,437 gained little or nothing.", "r²SCAN": {"lowest_site": {"film's_bonds_changed": {"broken": {"Si–N": 4}, "made": {"Si–N": 3}}, "neighbours_Å": "N 2.07, N 2.07, Si 2.32, Si 2.42, N 2.68", "guest's_Bader_charge_e": -0.13, "cell's_moment_μB": 0, "lowest_empty_level": {"over_the_film's_valence_edge_eV": 3.05, "share_on_the_guest": 0.26}, "film's_strain_energy_eV": 1.2, "atoms_within_3.6_Å_of_the_guest_xyz": "N 1.12 -1.56 0.76; N -1.52 1.03 -0.96; Si -0.90 -1.71 1.28; Si -1.60 -0.72 -1.67; N 1.93 1.51 1.10; Si 1.86 -2.17 -0.69; Si -2.39 1.82 0.32; N -1.88 1.36 1.95; N 1.83 -1.17 -2.18; N 2.16 1.56 -1.64; N -0.74 -2.29 -2.11; Si 1.82 -1.31 2.33; N -0.83 -0.07 -3.15; N -2.53 -1.99 0.64; N 1.05 -0.06 3.19; N -1.21 -1.26 2.92; Si 1.43 1.55 2.68; Si -1.33 2.08 -2.37; Si 2.54 2.35 -0.16; Si 0.36 -1.34 -3.20"}, "highest_top": {"distance_from_the_lowest_site_Å": 9.1, "film's_bonds_changed_since_then": {"broken": {"Si–N": 4}, "made": {"Si–N": 3}}, "neighbours_Å": "N 2.08, Si 2.14, Si 2.40, N 2.50, N 2.50, N 2.60, N 2.60, N 2.63", "guest's_Bader_charge_e": -0.24, "cell's_moment_μB": 0, "highest_filled_level": {"over_the_film's_valence_edge_eV": 0.26, "share_on_the_guest": 0.54}, "film's_strain_energy_eV": 2.64, "atoms_within_3.6_Å_of_the_guest_xyz": "N 0.21 -1.97 -0.63; Si -0.63 -1.25 1.61; Si 1.27 -1.19 -1.64; N -1.67 0.16 1.86; N 1.17 0.58 -2.13; N -0.28 2.47 0.78; N -1.46 1.58 -1.46; N 2.28 1.27 0.35; Si -0.47 0.89 -2.72; Si -1.03 1.74 2.15; Si 2.72 0.72 -1.23; Si 1.37 2.68 0.70; N 0.83 -1.71 2.53; N 2.88 -0.99 -1.17; Si -1.03 3.06 -0.68; Si -0.32 -3.36 0.15; N -1.40 -0.52 -3.10; N -1.31 -2.83 1.53; Si -3.30 0.18 1.22"}, "hops": [{"top_eV": 3.03, "neighbours_at_the_top_Å": "N 2.15, Si 2.20, N 2.23, Si 2.26, N 2.29, Si 2.55", "next_site_eV": 2.43, "neighbours_there_Å": "N 2.09, N 2.09, Si 2.23, Si 2.32, Si 2.54, N 2.57", "guest_moves_Å": 3.0, "film's_largest_move_Å": 0.9, "lesser_sites_passed": 1}, {"top_eV": 2.64, "neighbours_at_the_top_Å": "N 2.08, N 2.08, Si 2.25, Si 2.36, Si 2.48", "next_site_eV": 1.38, "neighbours_there_Å": "N 2.22, Si 2.22, N 2.38, N 2.44, Si 2.50, N 2.53", "guest_moves_Å": 0.6, "film's_largest_move_Å": 1.0, "lesser_sites_passed": 1}, {"top_eV": 3.34, "neighbours_at_the_top_Å": "N 2.23, N 2.35, N 2.43, Si 2.50, Si 2.52, N 2.53, N 2.54, Si 2.60", "next_site_eV": 2.05, "neighbours_there_Å": "N 2.16, N 2.16, Si 2.44", "guest_moves_Å": 3.9, "film's_largest_move_Å": 0.6, "lesser_sites_passed": 1}, {"top_eV": 2.34, "neighbours_at_the_top_Å": "N 2.18, Si 2.32, N 2.38, N 2.46, Si 3.06", "next_site_eV": 1.87, "neighbours_there_Å": "N 2.04, N 2.09, Si 2.41", "guest_moves_Å": 1.4, "film's_largest_move_Å": 0.2}, {"top_eV": 3.96, "neighbours_at_the_top_Å": "N 2.08, Si 2.14, Si 2.40, N 2.50, N 2.50, N 2.60, N 2.60, N 2.63", "next_site_eV": 3.06, "neighbours_there_Å": "N 2.21, Si 2.25, N 2.46, N 2.54, N 2.59, N 2.60, N 2.68, Si 2.72, Si 2.72", "guest_moves_Å": 4.3, "film's_largest_move_Å": 0.4, "lesser_sites_passed": 1}], "film's_bonds_changed_at_the_end": {"broken": {"Si–N": 4}, "made": {"Si–N": 3}}, "lasting_change_in_the_film_eV": 0.57}}}, "doubts": ["Some of these results are doubtful; see the notes after them."], "notes_on_the_results": {"doubts": ["At the lowest site in cell 1, the guest binds to or undoes a flaw of the cell's own (N with 4 bonds), which may hold some of the charge, and may be rarer in a real film.", "At the lowest site in cell 2, the guest binds to or undoes a flaw of the cell's own (N with 2 bonds, N with 4 bonds), which may hold some of the charge, and may be rarer in a real film.", "At the lowest site in cell 3, the guest binds to or undoes a flaw of the cell's own (N with 2 bonds), which may hold some of the charge, and may be rarer in a real film.", "At the lowest site in cell 4, the guest binds to or undoes a flaw of the cell's own (N with 2 bonds, N with 4 bonds, Si with 5 bonds), which may hold some of the charge, and may be rarer in a real film."]}, "run_times": ["further relaxations at one charge, in r²SCAN at the searches' cutoff, in our DFT code, 4 runs (113 atoms): 70 to 97 s each on one H100.", "a stretch of the search for hops, in r²SCAN at the searches' cutoff, in our DFT code, 9 runs (113 atoms): 302 to 2,568 s each on one H100.", "single points in r²SCAN, with the search for lower states, in our DFT code, 15 runs (112 to 113 atoms): 40 to 811 s each on 8 vCPUs (AMD EPYC 9755, Intel Xeon 6975P-C).", "single points in r²SCAN, then r²SCAN+rVV10, then PBEsol, with the search for lower states, in our DFT code, 8 runs (113 atoms): 127 to 225 s each on 8 vCPUs (AMD EPYC 9755).", "single points in HSE06, then DD-PBE0, with the search for lower states, in our DFT code, 8 runs (113 atoms): 25 to 50 s each on one H100.", "relaxations of the film with the guest taken out, in r²SCAN at the searches' cutoff, in our DFT code, 5 runs (112 atoms): 121 to 150 s each on 4 vCPUs (AMD EPYC 9755).", "bands that could complete a lower chain, in r²SCAN at the searches' cutoff, in our DFT code, 3 runs (113 atoms): 25 to 43 s each on one H100.", "searches for saddles and their ends with a learned potential, and not DFT, 6 runs (113 atoms): 110 to 307 s each on one shared H100.", "saddles from proposed paths, in r²SCAN at the searches' cutoff, in our DFT code, 3 runs (113 atoms): 39 to 221 s each on one H100."]}